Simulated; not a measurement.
{"formula": "SrIrF6", "space_group": "R-3", "property": "lattice thermal conductivity", "of": {"temperature_K": 300}, "method": {"name": "harmonic phonons by finite displacements in r²SCAN", "program": "Our DFT code for the forces and phonopy 4.13 for the interpolation, with our own scripts for the force constants and sums", "known_error": "In our tests of r²SCAN, 11 of 136 crystals with a measured structure had an imaginary mode, and in 7 crystals whose lowest mode was at 20i to 73i cm⁻¹, VASP's lay within 9 cm⁻¹ of it."}, "notes": ["Wavevectors q are in the reciprocal axes of the conventional cell.", "The values leave out spin–orbit coupling.", "The remaining notes are on the crystal's structure and ground state.", "With spin–orbit coupling a gap in r²SCAN is usually too narrow, so it needn't be nearer the real one than the gap without.", "The magnetic orders were compared without spin–orbit coupling, which is strong on Ir, and can change which is lowest.", "r²SCAN can choose the wrong magnetic order, or give one to a crystal that really has none."], "caution": "Some of these results are doubtful; see the notes after them.", "structure": {"cell": {"a": 5.365, "c": 15.367}, "sites": [["Sr", "3a", 0, 0, 0], ["Ir", "3b", 0, 0, 0.5], ["F", "18f", 0.0526, 0.3659, 0.2417]], "relaxed_in": "r²SCAN", "starting_structure": "a calculated one, made by putting other elements into a structure from the Materials Project or the Crystallography Open Database and relaxing it with the learned potential PET-OMat"}, "values": {"conductivity_W_per_m_K": null}, "ground_state": {"method": "r²SCAN", "program": "our DFT code", "energy_above_hull_meV_per_atom": 34, "magnetic_order": "ferromagnetic", "kind_of_order_is_decided_in_this_method": false}, "notes_on_the_results": {"notes": ["No conductivity was calculated, since the Boltzmann equation needs every phonon to be real.", "There are imaginary modes at 1 of the 4 wavevectors that were calculated. The lowest calculated mode is 30i cm⁻¹ at q = (1/2, 0, 1/2). It has 69% of its kinetic energy on F and 31% on Sr. F moves furthest. So the crystal would distort at 0 K, unless zero-point motion prevents it. Heat can make such a structure stable, which harmonic phonons can't show.", "The remaining notes are on the crystal's structure and ground state.", "The crystal lies 34 meV per atom above another structure of this formula, one built by analogy with a form of BaIrF₆, in space group P-1.", "The magnetic order is undecided, since the lowest states are too close to rank with confidence.", "The gap depends on the order: in r²SCAN and on the same k-points, another state, with opposed spins and no net moment, has a gap that is 0.09 eV wider.", "Without a U, the gap in r²SCAN of a compound with moments on an open d shell can be several times too narrow.", "Spin–orbit coupling takes the ground state's largest spin moment from 0.52 to 0.33 μB."]}, "run_times": {"this_property": ["Our DFT code, r²SCAN single point, 43 runs (spin-polarised): from 12 s (8 atoms, 8×8×8 k-mesh) to 1.7 min (16 atoms, 256 k-points) on 16 vCPUs (AMD EPYC), summing to 40 min.", "Our DFT code, PBEsol+U single point, 6 runs (8 atoms, spin-polarised): from 6 s (81 k-points) to 15 s (400 k-points) on 4 vCPUs (AMD EPYC), summing to 53 s.", "Our DFT code, PBEsol+U search for the lowest filling of the orbitals, 2 runs (8 atoms, 25 k-points, spin-polarised, light settings): 3 to 13 s each on 4 vCPUs (AMD EPYC).", "Our DFT code, PBEsol+U relaxation (8 atoms, 196 k-points, spin-polarised, 18 steps): 22 s on 16 vCPUs (AMD EPYC).", "Our DFT code, PBEsol+U single point with band energies (8 atoms, 320 k-points, bands at 173 k-points, spin-polarised): 10 s on 16 vCPUs (AMD EPYC).", "Our DFT code, PBEsol+U single point with band energies (8 atoms, 320 k-points, bands at 6 k-points, spin-polarised): 12 s on 4 vCPUs (AMD EPYC).", "Our DFT code, PBEsol+U DFPT permittivity and Born charges with their ground state (8 atoms, 196 k-points, further k-points of its own for the field's response, spin-polarised): 25 s on 16 vCPUs (AMD EPYC).", "phonopy, phonon spectrum and thermal properties from given force constants (8 atoms): 4 s on 4 vCPUs (AMD EPYC).", "phonopy, phonon density of states from given force constants (8 atoms): 2 s on 4 vCPUs (AMD EPYC).", "Together these used 11 vCPU-hours."]}}